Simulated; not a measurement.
{"formula": "SrPdF4", "space_group": "I4/mcm", "property": "Seebeck coefficient against doping and temperature", "of": {"carriers": "electrons"}, "method": {"name": "Boltzmann equation at a constant relaxation time, on r²SCAN's bands with spin–orbit coupling", "program": "The DFT code and BoltzTraP2 26.3.1"}, "notes": ["BoltzTraP2 interpolated the bands from 75 k-points that symmetry leaves distinct, and misses further points near the edges by about 1 meV.", "Each mass is that of one parabolic band with as many electrons and the same conductivity or Seebeck coefficient.", "The values without an axis are for grains of all orientations side by side.", "While one sign of carrier conducts, the coefficient depends on how the relaxation time changes with energy, and not on its length. The second set of values has scattering in proportion to the density of states, which in doped crystals missed measurements by more, nearly always falling short, and sometimes had the wrong sign.", "Doping only moves the Fermi level in the static crystal's bands, which is crude at 10²¹ per cm³. Phonon drag and polarons are left out, and whether the crystal can be so doped or so heated isn't calculated.", "The remaining notes are on the crystal's structure and ground state.", "In our tests on compounds of Rh, Ir, Pd, Pt or Au with oxygen or a halogen, the gap in r²SCAN was typically 30 to 50% narrower than HSE06's, which may itself be too wide."], "caution": "Some of these results are doubtful; see the notes after them.", "values": {"net_doping_per_cm3": [1e+18, 1e+19, 1e+20, 1e+21], "seebeck_coefficient_microvolt_per_K": {"300 K": [-658, -460, -267, -109], "600 K": [-753, -555, -358, -171], "900 K": [-795, -598, -400, -205]}, "seebeck_coefficient_with_scattering_by_density_of_states_microvolt_per_K": {"300 K": [-593, -396, -204, -55], "600 K": [-687, -489, -292, -108], "900 K": [-739, -541, -344, -150]}, "seebeck_coefficient_by_axis_microvolt_per_K": {"a": {"300 K": [-658, -460, -267, -102], "600 K": [-748, -549, -352, -164], "900 K": [-788, -592, -394, -199]}, "c": {"300 K": [-657, -459, -266, -113], "600 K": [-757, -559, -362, -176], "900 K": [-800, -602, -404, -210]}}, "conductivity_over_relaxation_time_1e18_per_ohm_m_s": {"300 K": [0.013, 0.13, 1.3, 11], "600 K": [0.0096, 0.096, 0.95, 8.4], "900 K": [0.007, 0.07, 0.69, 6.2]}, "conductivity_over_relaxation_time_by_axis_1e18_per_ohm_m_s": {"a": {"300 K": [0.0082, 0.081, 0.8, 6.9], "600 K": [0.006, 0.06, 0.59, 5.1], "900 K": [0.0042, 0.042, 0.42, 3.7]}, "c": {"300 K": [0.022, 0.22, 2.2, 19], "600 K": [0.017, 0.17, 1.7, 15], "900 K": [0.013, 0.12, 1.2, 11]}}, "undoped_seebeck_coefficient_microvolt_per_K": {"900 K": -878}, "undoped_seebeck_coefficient_with_scattering_by_density_of_states_microvolt_per_K": {"900 K": -928}, "undoped_seebeck_coefficient_by_axis_microvolt_per_K": {"a": {"900 K": -789}, "c": {"900 K": -943}}, "undoped_conductivity_over_relaxation_time_1e18_per_ohm_m_s": {"900 K": 0.00063}, "undoped_conductivity_over_relaxation_time_by_axis_1e18_per_ohm_m_s": {"a": {"900 K": 0.0004}, "c": {"900 K": 0.0011}}, "undoped_carriers_of_each_sign_per_cm3": {"900 K": 8.5e+16}, "fermi_level_above_the_conduction_band_bottom_eV": {"300 K": [-0.14, -0.07, -0.01, 0.08], "600 K": [-0.33, -0.21, -0.09, 0.04], "900 K": [-0.56, -0.38, -0.2, -0.01]}, "conductivity_mass_in_electron_masses": {"300 K": [2.2, 2.2, 2.2, 2.6], "600 K": [2.9, 2.9, 3.0, 3.4], "900 K": [4.0, 4.1, 4.1, 4.5]}, "seebeck_mass_in_electron_masses": {"300 K": [3.6, 3.6, 3.6, 4.0], "600 K": [3.7, 3.7, 3.7, 3.7], "900 K": [3.5, 3.5, 3.5, 3.4]}, "highest_power_factor_over_relaxation_time_1e10_W_per_m_K2_s": {"300 K": 13, "600 K": 24, "900 K": 26}, "doping_at_that_power_factor_per_cm3": {"300 K": 7e+20, "600 K": 1e+21, "900 K": 1e+21}, "seebeck_coefficient_at_that_power_factor_microvolt_per_K": {"300 K": -130, "600 K": -174, "900 K": -205}, "gap_of_these_bands_eV": 1.65}, "structure": {"cell": {"a": 5.826, "c": 10.68}, "sites": [["Sr", "4a", 0, 0, 0.25], ["Pd", "4d", 0, 0.5, 0], ["F", "16l", 0.1699, 0.6699, 0.1318]], "relaxed_in": "r²SCAN", "starting_structure": "a calculated one from the Materials Project"}, "ground_state": {"method": "r²SCAN", "program": "dft", "energy_above_hull_meV_per_atom": 0, "magnetic_order": "none"}, "notes_on_the_results": {"notes": ["The bands have a gap of 1.65 eV, against a gap of 1.68 eV without spin–orbit coupling.", "Within 0.3 eV of their bottom, the conduction bands have minima at the zone-boundary point k = (0.5, 0.5, 0) (2 valleys) and at Γ (one valley, 0.23 eV higher). Here k is in the reciprocal axes of the conventional cell. Valleys with a barrier of under 15 meV between them count as one.", "The undoped values hang on the gap, and the coefficient above all on the assumption that electrons and holes have the same relaxation time. At 900 K they hold only for a perfect crystal, since a real one's defects can outnumber so few carriers. At 900 K the coefficient can be tens of μV/K off, since the sums count no state over 18 kT from the Fermi level. At 300 and 600 K the gap is too wide for the sums to give them.", "The highest power factor is sought among the dopings of 10¹⁷ to 10²¹ per cm³ that give the coefficient the carriers' own sign, and leave the Fermi level within 0.5 eV of the gap. At 900 K it is still rising at one of those limits."], "on_the_method": {"known_error": "In our only tests with gaps over 1 eV in r²SCAN, on three oxides and TiCoSb, whose gaps reach 2.2 eV, it fell short of all 14 measured coefficients, typically by a third."}}, "run_times": {"this_property": ["r²SCAN+SOC single point with band energies, 2 runs (12 atoms, 75 k-points): 14 s (bands at 27 k-points) and 14 s (bands at 76 k-points) on 16 vCPUs (AMD EPYC).", "BoltzTraP2, band interpolation and Boltzmann transport (12 atoms, 10 bands, 75 irreducible k-points): 6 s on 4 vCPUs (AMD EPYC).", "BoltzTraP2, band interpolation and search for valleys (12 atoms, 10 bands, 75 irreducible k-points): 2 s on 4 vCPUs (AMD EPYC).", "Together these used 8.0 vCPU-minutes."]}}